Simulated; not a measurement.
{"formula": "Sr2MnNbO6", "space_group": "C2/c", "property": "electric field gradients and quadrupole couplings", "method": {"name": "r²SCAN+U (U = 1.7 eV on Mn)", "program": "dft", "known_error": "In our tests on 74 crystals, none a known magnet or with a U, 83 quadrupole couplings lay typically 10% from the measured ones, but small ones can be far off, and in four salts with nearly degenerate d orbitals Fe's Mössbauer splittings were mostly 1.6 to 3 times too large."}, "notes": ["The gradients are for atoms at rest. Vzz is the tensor's principal value of largest size. A coupling is the size of eQVzz/h, for the isotope's tabulated quadrupole moment Q (Stone, IAEA, INDC(NDS)-0833, 2021). A site's number counts its element's sites in the structure's order.", "The gradients are those of the magnetic state, whose order, uneven filling of the orbitals or slight distortion can give a site a gradient or an asymmetry that the structure's symmetry forbids. Where it makes a site's atoms differ, the largest is given. An NQR line leaves out the hyperfine field of that order, which would split it.", "The remaining notes are on the crystal's structure and ground state.", "In our tests on oxides, the gap in r²SCAN with a U missed measured ones by 0.5 eV on average, and was about as often too wide as too narrow.", "r²SCAN+U can choose the wrong magnetic order, or give one to a crystal that really has none."], "caution": "Some of these results are doubtful; see the notes after them.", "values": {"sites": {"Sr": {"Vzz_1e21_V_per_m2": 3.46, "asymmetry": 0.9, "isotope": "87Sr", "quadrupole_coupling_size_MHz": 25.5, "highest_NQR_line_MHz": 3.96}, "Mn": {"Vzz_1e21_V_per_m2": -4.03, "asymmetry": 0.33, "isotope": "55Mn", "quadrupole_coupling_size_MHz": 32.1, "highest_NQR_line_MHz": 9.45}, "Nb": {"Vzz_1e21_V_per_m2": 1.87, "asymmetry": 0.94, "Vzz_axis": "towards a neighbouring O", "isotope": "93Nb", "quadrupole_coupling_size_MHz": 14.5, "highest_NQR_line_MHz": 2.23}, "O1": {"Vzz_1e21_V_per_m2": 0.83, "asymmetry": 0.86, "isotope": "17O", "quadrupole_coupling_size_MHz": 0.514, "highest_NQR_line_MHz": 0.139}, "O2": {"Vzz_1e21_V_per_m2": 4.73, "asymmetry": 0.11, "isotope": "17O", "quadrupole_coupling_size_MHz": 2.93, "highest_NQR_line_MHz": 0.876}, "O3": {"Vzz_1e21_V_per_m2": 4.39, "asymmetry": 0.26, "isotope": "17O", "quadrupole_coupling_size_MHz": 2.72, "highest_NQR_line_MHz": 0.804}}}, "structure": {"cell": {"a": 9.637, "b": 5.678, "c": 9.622, "beta": 107.59}, "sites": [["Sr", "8f", 0.1249, 0.2506, 0.6253], ["Mn", "4c", 0.25, 0.25, 0], ["Nb", "4e", 0, 0.2602, 0.25], ["O", "8f", 0.1049, 0.0307, 0.3872], ["O", "8f", 0.1144, 0.4778, 0.8832], ["O", "8f", 0.1519, 0.2729, 0.1484]], "relaxed_in": "r²SCAN+U (U = 1.7 eV on Mn)", "starting_structure": "a calculated one from the Materials Project"}, "ground_state": {"method": "r²SCAN+U", "program": "dft", "energy_above_hull_meV_per_atom": 0, "magnetic_order": "antiferromagnetic"}, "notes_on_the_results": {"notes": ["By Löwdin's projections, Nb's d orbitals hold 3.12 electrons, and dxy + dx²−y² − (dxz + dyz)/2 − dz² is +0.02, with z along the axis of Vzz. These counts move charge from anions to cations, so they compare only between sites with like neighbours, and to about 0.03 electron. A positive imbalance makes Vzz more positive, but uneven p orbitals, which aren't counted, often outweigh it.", "Where the asymmetry is near 1, Vzz's sign and axis say little.", "The remaining notes are on the crystal's structure and ground state.", "The electrons with a U may settle in several states, and this is the lowest that a search found in this cell."]}, "run_times": {"this_property": ["r²SCAN+U single point with electric field gradients (40 atoms, 96 k-points, spin-polarised): 1.8 min on 16 vCPUs (Intel Xeon).", "r²SCAN+U single point (40 atoms, 96 k-points, spin-polarised): 56 s on 16 vCPUs (AMD EPYC).", "Together these used 43 vCPU-minutes."]}}